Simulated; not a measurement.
{"reaction": "[Mn(NO₃)(H₂O)₅]⁺ + NO₃⁻ ⇌ [Mn(NO₃)₂(H₂O)₄] + H₂O", "what": "Binding of NO₃⁻, to give Mn(II) with 2 × nitrate, at a net charge of 0", "ligand": {"name": "nitrate", "as_a_neutral_molecule": "HNO₃", "SMILES_without_its_movable_protons,_and_with_its_donors_numbered": "[O-:1][N+]([O-:2])=[O:3]"}, "about": "An equilibrium in water at 25 °C and infinite dilution, of the sort that decides what wet etches, cleans and polishes dissolve and keep in solution. A complex here has one central atom, and is given in its lowest form found, with whatever number of bound waters that has. Ions and ligands are crossed to fill series, so many of these species would really precipitate, polymerise or react further, or form too slowly to be seen, and none of that is considered.", "series": ["Binding of NO₃⁻, to give M(II) with 2 × nitrate, at a net charge of 0", "Binding of L, with a charge of −1, to give Mn(II) with 2 × L, at a net charge of 0", "Binding of NO₃⁻, to give Mn(II) with n × nitrate, at a net charge of +2 − n"], "method": {"solvent": "There are two models of the water, both inside a continuum. The fuller one gives each solute 12 explicit outer waters, beyond any that are bound to its centre. The other has no outer waters. The continuum has no hydrogen bonds, and hydrates small or highly charged ions too weakly, so without outer waters a reaction that neutralises charge is often too favourable by many powers of ten.", "structures": "The learned potential OrbMol-v2, with a cheap continuum and corrections from DFT, searched the number of bound waters, the donors, the protons' places, the shape and the conformation. The lowest forms were then relaxed in B3LYP-D4 by PySCF, in C-PCM water with SMD's radii, with def2-SVP on H to F, def2-TZVP on heavier atoms (less the main groups' f functions), and diffuse functions on N, chalcogens and halogens. They were ranked by their free energy in ωB97M-V, the main method, less 8 kJ/mol for each bound water, which is our estimate of its gain from outer waters. The lowest was given outer waters, as were any close second and any likely form with one or two more bound waters, which may last only among outer ones. The lowest of those was then taken, by that method and the potential's vibrations, or by DFT's own where those were in doubt. It's used in every method. The model with no outer waters uses the form from which that cluster was begun, which needn't be its own lowest. Except under its clusters, a species is described below as it is with no outer waters.", "outer_waters": "The learned potential searched about 250 arrangements of the outer waters on that form, and B3LYP-D4 relaxed the whole of the likeliest cluster in which the solute keeps its protons and ligands. Its vibrations are from one-sided differences of DFT's forces, less the potential's estimate of their anharmonic error. A solute X has the chemical potential of X(H₂O)₁₂, less that of (H₂O)₁₂ at a twelfth of the liquid's concentration. One minimum so stands for the liquid's many arrangements. Bound waters may come off as it relaxes, which leaves more than 12 outer ones, and those further ones are subtracted at water's own chemical potential. The solute's conformation isn't searched again among the waters, so it may keep an inner hydrogen bond that they would really open. A free ligand, or an ion with only water's ligands, usually has the mean of two or three independent searches. Any CCSD(T) value with outer waters is ωB97M-V's, plus what CCSD(T) changes in the reaction without them, in which each proton is for this counted as H₃O⁺ less H₂O. There is none if a species has another form among the waters.", "free_energies": "All methods share the terms for nuclear motion: a rigid rotor with B3LYP-D4's unscaled harmonic vibrations, from differences of its forces, with Grimme's free-rotor entropy for modes under about 100 cm⁻¹. Small imaginary wavenumbers, which waters' nearly free turns often give, count as real. The terms include the spin's multiplicity and the symmetry number, which for a complex and its clusters is that of its donors on the nearest ideal polyhedron, halved if it's chiral and its ligand isn't. A linear complex has the whole molecule's, if that is larger. Other forms, conformers and orbital degeneracy aren't counted. Solutes are at 1 mol/L, and water is the pure liquid.", "energies": "Final energies are single points by PySCF, in the def2-TZVPD basis with density fitting, in SMD's continuum of water at 25 °C, with SMD18's radii for Br and I and at least 2 Å for each metal. Elements past Kr have def2's scalar-relativistic core potentials, and there is no other relativity, no spin–orbit coupling and no counterpoise correction. The second continuum is C-PCM, with 1.2 times the van der Waals radii (1.32 Å for H, and at least 2.4 Å for metals) and no surface tensions. The values in a vacuum are on the same structures. There most ions with two or more negative charges don't bind their last electrons, which only the basis holds in. Open shells are unrestricted. Several fillings of the centre's open shell were tried where its levels lie close.", "water": "With outer waters, a water molecule's chemical potential is the step from (H₂O)₁₂ to (H₂O)₁₃, by the means of about 16 searches of each. Without them, it's that of one molecule in the continuum, at 55.34 mol/L.", "properties": "Charges, spins and Wiberg's bond orders are of ωB97M-V's orbitals in SMD, in intrinsic atomic orbitals that are built on the free atoms' Hartree–Fock orbitals. The frontier levels are that calculation's too, where the lowest empty one is often a diffuse state, and the dipole is about the centre of mass.", "tests": "Of 464 species that were searched again with twice the starts, 13 came out over 14 kJ/mol lower with outer waters, which is 2.5 powers of ten in a constant, and 13 as much higher. The largest fall was 25 kJ/mol. Of 925 searches of outer waters on ions that had several, 1 ended over 25 kJ/mol above their middle one, or the lower of two. Such a stray is left out, but wouldn't be noticed in a complex with a ligand, which nearly always has only one. In 189 reactions with no outer waters, ωB97M-V/def2-QZVPPD was 2.9 kJ/mol from the main method on average (4.2% of their free energies' mean size). In 189 reactions with no outer waters, ωB97M-V by Psi4 was 0.9 kJ/mol from the main method on average (1.3% of their free energies' mean size).", "runs": "The runs below include those on rival forms, whose warnings needn't apply to the forms that are used."}, "results": [{"model": "with 12 outer waters", "equation": "[Mn(NO₃)(H₂O)₅]⁺ + NO₃⁻ ⇌ [Mn(NO₃)₂(H₂O)₄] + H₂O", "known_error": "Against 553 binding constants that were measured, or follow from measured constants, ωB97M-V's values with 12 outer waters were 2.5 powers of ten off on average (50% of their mean size), with a mean error of +1.8. The other methods' average misses were: PBE0-D3(BJ) 3.3, r²SCAN-D4 2.9, CCSD(T) 2.5 (on 131). Between like-charged cases that differ only in the ion or the ligand, the 2741 changes were off by 67% of their measured mean size, and 92% of the 1754 of a power of ten or more had the right sign. Within one oxidation state, the 2708 changes were off by 67% of their measured mean size, and 92% of the 1736 of a power of ten or more had the right sign. The check of ωB97M-V, whose marks were 2 powers of ten, 50% and 85%, was missed. For the 270 with a ligand that we class, like this one, as binding by one donor, the mean error was +0.3, with a standard deviation of 1.9. For the 47 with this case's charges, the mean error was +0.0, with a standard deviation of 2.1. For the 22 with this ion, the mean error was +1.9, with a standard deviation of 3.3. For the 27 with this ligand, the mean error was +0.6, with a standard deviation of 1.5.", "scatter": "Independent searches of one solute's outer waters scatter by about 6 kJ/mol, which here is a standard deviation of about 1.5 in the value.", "log₁₀ K of binding": {"ωB97M-V": 2.1, "PBE0-D3(BJ)": 2.7, "r²SCAN-D4": 3.2}, "agreement": "The 3 methods agree in sign, and span 1.1, or 52% of ωB97M-V's value. They share the structures and the model of the water, whose errors aren't in that spread."}, {"model": "with no outer waters", "equation": "[Mn(NO₃)(H₂O)₅]⁺ + NO₃⁻ ⇌ [Mn(NO₃)₂(H₂O)₄] + H₂O", "known_error": "Against 553 binding constants that were measured, or follow from measured constants, ωB97M-V's values with no outer waters were 9.3 powers of ten off on average (185% of their mean size), with a mean error of +9.3. The other methods' average misses were: PBE0-D3(BJ) 10.0, r²SCAN-D4 10.1, LC-ωPBE-D3(BJ) 10.4, CCSD(T) 9.1 (on 188). Between like-charged cases that differ only in the ion or the ligand, the 2741 changes were off by 121% of their measured mean size, and 93% of the 1754 of a power of ten or more had the right sign. Within one oxidation state, the 2708 changes were off by 120% of their measured mean size, and 93% of the 1736 of a power of ten or more had the right sign. The check of ωB97M-V, whose marks were 2 powers of ten, 50% and 85%, was missed. For the 270 with a ligand that we class, like this one, as binding by one donor, the mean error was +6.9, with a standard deviation of 5.1. For the 47 with this case's charges, the mean error was +7.4, with a standard deviation of 4.2. For the 22 with this ion, the mean error was +7.7, with a standard deviation of 5.3. For the 27 with this ligand, the mean error was +2.0, with a standard deviation of 1.7.", "log₁₀ K of binding": {"ωB97M-V": 1.4, "PBE0-D3(BJ)": 0.2, "r²SCAN-D4": 1.7, "LC-ωPBE-D3(BJ)": 0.3}, "agreement": "The 4 methods agree in sign, and span 1.5, or 107% of ωB97M-V's value. They share the structures and the model of the water, whose errors aren't in that spread.", "in_another_continuum": {"ωB97M-V in C-PCM": 2.7}}], "free_energy's_parts_kJ_per_mol": {"ωB97M-V energy in a vacuum": -508.6, "ωB97M-V SMD solvation": 482.2, "B3LYP-D4 nuclear motion, with spin and symmetry": 18.5, "total with no outer waters": -7.9, "ωB97M-V change to the model with outer waters": -4.1, "total with 12 outer waters": -12.0}, "species": [{"species": "[Mn(NO₃)(H₂O)₅]⁺", "spin": "sextet", "spins_tried": ["sextet"], "ωB97M-V_⟨S²⟩": 8.752, "coordination_number": 6, "shape": "octahedral", "opposite_each_other": ["H₂O and H₂O", "H₂O and H₂O", "H₂O and O of NO₃"], "bonds_to_the_centre": [{"donor": "O of NO₃", "B3LYP-D4_lengths_Å": [2.218], "ωB97M-V_bond_orders": [0.15]}, {"donor": "H₂O", "B3LYP-D4_lengths_Å": [2.205, 2.205, 2.207, 2.216, 2.217], "ωB97M-V_bond_orders": [0.15, 0.15, 0.16, 0.15, 0.15]}], "ωB97M-V_charges_e": {"Mn": 1.47, "NO₃": -0.84, "H₂O, on average": 0.07}, "ωB97M-V_spin_on_the_centre": 4.81, "most_positive_proton": {"on": "O", "ωB97M-V_charge_e": 0.436, "B3LYP-D4_bond_length_Å": 0.971}, "ωB97M-V_levels_eV": {"highest filled": -9.737, "lowest empty": 0.408}, "ωB97M-V_dipole_D": 19.2, "ωB97M-V_SMD_solvation_energy_kJ_per_mol": -397.9, "B3LYP-D4_zero_point_energy_kJ_per_mol": 356.8, "symmetry_number": 4, "searched": {"relaxations by the learned potential": 528, "constitutions ranked by DFT": 26, "forms that DFT began to relax": 12}, "other_forms": [{"form": "[Mn(NO₃)(H₂O)₄]⁺", "spin": "sextet", "shape": "octahedral", "donors": {"O of NO₃": 2, "H₂O": 4}, "free_energy_above_it_with_no_outer_waters_kJ_per_mol": {"ωB97M-V": -1.4, "PBE0-D3(BJ)": -0.5, "r²SCAN-D4": 0.5, "LC-ωPBE-D3(BJ)": -4.1}}], "forms_compared_with_outer_waters": {"about": "Each is from its own search, and as DFT left it. Their free energies are by ωB97M-V and the learned potential's vibrations, and are unsure by about 10 kJ/mol. ", "forms": [{"form": "[Mn(NO₃)(H₂O)₅]⁺", "spin": "sextet", "shape": "octahedral", "donors": {"O of NO₃": 1, "H₂O": 5}, "free_energy_kJ_per_mol": 0}, {"form": "[Mn(NO₃)(H₂O)₄]⁺", "spin": "sextet", "shape": "octahedral", "donors": {"O of NO₃": 2, "H₂O": 4}, "free_energy_kJ_per_mol": 3}]}, "its_clusters_with_outer_waters": [{"hydrogen_bonds_given_to_the_outer_waters": 9, "hydrogen_bonds_taken_from_them": 6, "ωB97M-V_charge_on_them_e": 0.37, "B3LYP-D4_bonds_to_the_centre_Å": {"O of NO₃": [2.296], "H₂O": [2.214, 2.215, 2.216, 2.217, 2.246]}, "ωB97M-V_chemical_potential_less_that_with_no_outer_waters_kJ_per_mol": -8.4}]}, {"species": "NO₃⁻", "spin": "singlet", "ωB97M-V_most_negative_donor's_charge_e": -0.6, "ωB97M-V_levels_eV": {"highest filled": -9.76, "lowest empty": 1.329}, "ωB97M-V_dipole_D": 0.0, "ωB97M-V_SMD_solvation_energy_kJ_per_mol": -255.6, "B3LYP-D4_zero_point_energy_kJ_per_mol": 36.6, "symmetry_number": 6, "searched": {"relaxations by the learned potential": 132, "constitutions ranked by DFT": 1, "forms that DFT began to relax": 1}, "its_clusters_with_outer_waters": [{"hydrogen_bonds_given_to_the_outer_waters": 0, "hydrogen_bonds_taken_from_them": 5, "ωB97M-V_charge_on_them_e": -0.22, "ωB97M-V_chemical_potential_less_that_with_no_outer_waters_kJ_per_mol": 8.0}, {"hydrogen_bonds_given_to_the_outer_waters": 0, "hydrogen_bonds_taken_from_them": 5, "ωB97M-V_charge_on_them_e": -0.22, "ωB97M-V_chemical_potential_less_that_with_no_outer_waters_kJ_per_mol": 6.3}, {"hydrogen_bonds_given_to_the_outer_waters": 0, "hydrogen_bonds_taken_from_them": 6, "ωB97M-V_charge_on_them_e": -0.24, "ωB97M-V_chemical_potential_less_that_with_no_outer_waters_kJ_per_mol": 8.5}]}, {"species": "[Mn(NO₃)₂(H₂O)₄]", "spin": "sextet", "spins_tried": ["sextet"], "ωB97M-V_⟨S²⟩": 8.752, "coordination_number": 7, "shape": "pentagonal bipyramidal", "opposite_each_other": ["H₂O and H₂O", "H₂O and H₂O", "O of NO₃ and O of NO₃", "O of NO₃ and O of NO₃"], "bonds_to_the_centre": [{"donor": "O of NO₃", "B3LYP-D4_lengths_Å": [2.319, 2.356, 2.413], "ωB97M-V_bond_orders": [0.12, 0.12, 0.1]}, {"donor": "H₂O", "B3LYP-D4_lengths_Å": [2.195, 2.212, 2.242, 2.258], "ωB97M-V_bond_orders": [0.16, 0.15, 0.14, 0.14]}], "ωB97M-V_charges_e": {"Mn": 1.46, "NO₃, on average": -0.86, "H₂O, on average": 0.07}, "ωB97M-V_spin_on_the_centre": 4.81, "most_positive_proton": {"on": "O", "ωB97M-V_charge_e": 0.435, "B3LYP-D4_bond_length_Å": 0.971}, "ωB97M-V_levels_eV": {"highest filled": -9.813, "lowest empty": 0.589}, "ωB97M-V_dipole_D": 1.52, "ωB97M-V_SMD_solvation_energy_kJ_per_mol": -140.5, "B3LYP-D4_zero_point_energy_kJ_per_mol": 336.4, "symmetry_number": 2, "searched": {"relaxations by the learned potential": 264, "constitutions ranked by DFT": 20, "forms that DFT began to relax": 9}, "other_forms": [{"form": "[Mn(NO₃)₂(H₂O)₃]", "spin": "sextet", "shape": "pentagonal bipyramidal", "donors": {"O of NO₃": 4, "H₂O": 3}, "free_energy_above_it_with_no_outer_waters_kJ_per_mol": {"ωB97M-V": -3.5, "PBE0-D3(BJ)": -4.2, "r²SCAN-D4": -2.6, "LC-ωPBE-D3(BJ)": -7.6}}, {"form": "[Mn(NO₃)₂(H₂O)₂]", "spin": "sextet", "shape": "octahedral", "donors": {"O of NO₃": 4, "H₂O": 2}, "free_energy_above_it_with_no_outer_waters_kJ_per_mol": {"ωB97M-V": 10.2, "PBE0-D3(BJ)": 4.2, "r²SCAN-D4": 11.0, "LC-ωPBE-D3(BJ)": 0.5}}], "B3LYP-D4_harmonic_wavenumbers_cm⁻¹": "29 32 42 49 56 61 69 94 102 104 115 118 122 130 136 142 158 162 198 221 268 272 286 293 315 341 345 456 472 490 502 598 655 722 737 744 759 829 834 1107 1108 1332 1334 1436 1478 1567 1572 1573 1588 3646 3656 3754 3756 3805 3807 3830 3834", "B3LYP-D4_atoms_Å": "Mn 0.000 0.000 0.000; O 0.339 -0.792 -2.153; N -0.044 -0.274 -3.242; O -0.781 0.741 -3.216; O 0.311 -0.775 -4.315; O 0.848 0.826 2.037; N -0.272 1.125 2.540; O -1.289 0.898 1.831; O -0.361 1.613 3.665; O -0.381 -1.993 0.839; O 2.166 -0.573 -0.066; O -2.113 -0.002 -0.795; O 0.295 2.012 -0.870; H -0.131 1.994 -1.750; H 0.299 -2.670 0.694; H -2.734 0.557 -0.302; H 2.779 -0.022 0.448; H 2.549 -0.632 -0.956; H -0.105 2.758 -0.396; H -2.066 0.382 -1.692; H -1.225 -2.414 0.606", "forms_compared_with_outer_waters": {"about": "Each is from its own search, and as DFT left it. Their free energies are by ωB97M-V and the learned potential's vibrations, and are unsure by about 10 kJ/mol. ", "forms": [{"form": "[Mn(NO₃)₂(H₂O)₄]", "spin": "sextet", "shape": "pentagonal bipyramidal", "donors": {"O of NO₃": 3, "H₂O": 4}, "free_energy_kJ_per_mol": 0}, {"form": "[Mn(NO₃)₂(H₂O)₃]", "spin": "sextet", "shape": "octahedral", "donors": {"O of NO₃": 3, "H₂O": 3}, "free_energy_kJ_per_mol": 11}]}, "its_clusters_with_outer_waters": [{"hydrogen_bonds_given_to_the_outer_waters": 6, "hydrogen_bonds_taken_from_them": 7, "ωB97M-V_charge_on_them_e": 0.16, "B3LYP-D4_bonds_to_the_centre_Å": {"O of NO₃": [2.36, 2.384, 2.488], "H₂O": [2.195, 2.195, 2.219, 2.235]}, "ωB97M-V_chemical_potential_less_that_with_no_outer_waters_kJ_per_mol": -13.9}], "the_first_cluster's_B3LYP-D4_atoms_Å": "Mn 0.000 0.000 0.000; O -0.808 -0.605 -2.160; N -0.460 -0.126 -3.279; O -0.110 1.068 -3.355; O -0.468 -0.855 -4.282; O 1.624 0.400 1.665; N 0.864 0.879 2.554; O -0.361 0.925 2.281; O 1.311 1.288 3.625; O -0.270 -2.021 0.813; O 1.896 -0.609 -0.977; O -2.225 0.144 0.142; O 0.210 2.038 -0.788; H 0.089 1.914 -1.756; H 0.614 -2.465 0.853; H -2.648 0.975 0.483; H 2.706 -0.033 -0.921; H 1.936 -1.087 -1.844; H -0.422 2.757 -0.509; H -2.617 -0.005 -0.732; H -0.777 -2.552 0.156; O -1.385 4.028 0.023; H -1.495 4.768 -0.592; H -0.994 4.409 0.864; O 2.057 -2.161 -3.216; H 1.348 -1.960 -3.849; H 1.774 -3.001 -2.783; O 2.196 3.978 2.482; H 2.378 3.669 1.563; H 2.207 3.172 3.025; O 2.610 3.190 -0.143; H 2.748 3.966 -0.707; H 1.746 2.804 -0.430; O -1.316 -3.224 -1.439; H -1.258 -2.365 -1.912; H -2.185 -3.596 -1.650; O 2.265 -3.007 0.476; H 1.994 -3.613 -0.247; H 2.348 -2.142 0.020; O -3.319 2.454 1.059; H -4.230 2.646 0.792; H -2.748 3.117 0.595; O -0.442 4.817 2.387; H 0.495 4.512 2.458; H -0.971 4.164 2.902; O -2.051 2.822 3.542; H -1.415 2.105 3.350; H -2.670 2.755 2.784; O 1.174 -4.330 -1.750; H 1.200 -5.246 -2.064; H 0.220 -4.089 -1.673; O 4.101 0.923 -0.689; H 4.357 0.616 0.210; H 3.668 1.793 -0.528; O 4.392 0.022 1.946; H 3.427 0.172 2.031; H 4.799 0.661 2.550"}], "run_times": ["a search by a learned potential (OrbMol-v2, with a cheap continuum), with single points by B3LYP-D4 in C-PCM water in PySCF, 3 runs (3 to 20 atoms): 18 to 241 s each on 8 vCPUs (AMD EPYC, Intel Xeon).", "relaxation of the likeliest forms by B3LYP-D4 in C-PCM water, in PySCF, 2 runs (17 to 20 atoms): 168 to 893 s each on 8 vCPUs (Intel Xeon).", "a search by a learned potential (OrbMol-v2, with a cheap continuum), with single points and forces by B3LYP-D4 in C-PCM water in PySCF, 2 runs (20 to 23 atoms): 358 to 581 s each on 8 vCPUs (AMD EPYC).", "relaxation of the likeliest forms by B3LYP-D4 in C-PCM water, in PySCF, 2 runs (21 to 23 atoms): 426 to 827 s each on 16 vCPUs (AMD EPYC, Intel Xeon).", "relaxation of the likeliest forms by B3LYP-D4 in C-PCM water, in PySCF, 2 runs (3 to 4 atoms): 17 to 21 s each on 4 vCPUs (AMD EPYC).", "vibrations by B3LYP-D4 in C-PCM water, in PySCF, 2 runs (3 to 4 atoms): 5 to 14 s each on 4 vCPUs (AMD EPYC, Intel Xeon).", "def2-TZVPD single points in PySCF, in four functionals in SMD water, and in ωB97M-V also in C-PCM and a vacuum, 10 runs (3 to 21 atoms): 11 to 1,273 s each on 4 vCPUs (AMD EPYC).", "vibrations by B3LYP-D4 in C-PCM water, in PySCF, 5 runs (15 to 21 atoms): 400 to 928 s each on 16 vCPUs (AMD EPYC, Intel Xeon).", "a search of outer waters by a learned potential (OrbMol-v2, with a cheap continuum), 7 runs (40 to 57 atoms): 530 to 1,575 s each on 32 vCPUs (AMD EPYC, Intel Xeon).", "relaxation with outer waters by B3LYP-D4 in C-PCM water, in PySCF, 3 runs (54 to 57 atoms): 841 to 1,156 s each on 32 vCPUs (AMD EPYC, Intel Xeon).", "def2-TZVPD single points in PySCF, in three functionals in SMD water, 3 runs (54 to 57 atoms): 1,075 to 1,373 s each on 32 vCPUs (AMD EPYC, Intel Xeon).", "relaxation with outer waters by B3LYP-D4 in C-PCM water, in PySCF, 4 runs (40 to 53 atoms): 320 to 1,378 s each on 16 vCPUs (AMD EPYC, Intel Xeon).", "def2-TZVPD single points in PySCF, in three functionals in SMD water (53 atoms): 1,921 s on 16 vCPUs (AMD EPYC).", "vibrations with outer waters by B3LYP-D4 in C-PCM water, in PySCF, 12 runs (40 to 57 atoms): 1,091 to 3,230 s each on 32 vCPUs (AMD EPYC, Intel Xeon).", "def2-TZVPD single points in PySCF, in three functionals in SMD water, 3 runs (40 atoms): 1,095 to 1,129 s each on 8 vCPUs (Intel Xeon).", "a search by a learned potential (OrbMol-v2, with a cheap continuum), with single points and forces by B3LYP-D4 in C-PCM water in PySCF (21 atoms): 406 s on 16 vCPUs (Intel Xeon)."]}